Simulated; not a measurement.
{"formula": "Mg2CdSe3", "space_group": "Cc", "property": "surface energy and band edges", "of": {"face": "(0 1 0)", "termination": "MgCdSe2, with Mg2Se2 at 2.10 Å beneath it as cut"}, "method": {"name": "r²SCAN+rVV10 on a slab, with HSE06 for the band edges that are marked so", "program": "dft", "known_error": "In our tests on ten faces, ionisation energies were on average 0.4 eV off in HSE06 and 0.8 in r²SCAN, and up to 1.1 and 1.7 too low (MgO), and seven faces' affinities 0.3 and 0.4 eV off on average, and up to 0.9 and 1.2; the surface energy is untested."}, "notes": ["The cut breaks 4.0 Cd–Se (2.65 Å) and 4.0 Mg–Se (2.56 Å) bonds per nm², for the two new faces together.", "The slab is bare and stoichiometric. A learned potential (PET-OMat) chose its cut and starting positions, from which r²SCAN+rVV10 relaxed it, with its middle held. A reconstruction may have been missed.", "The remaining notes are on the crystal's structure and ground state.", "The gap in r²SCAN+rVV10 is typically 20 to 30% too narrow, by our tests."], "values": {"surface_energy_J_per_m2": 0.57, "ionisation_energy_eV": 6.5, "electron_affinity_eV": 4.05, "ionisation_energy_hse06_eV": 6.79, "electron_affinity_hse06_eV": 3.9, "gap_at_face_eV": 2.45, "tensile_surface_stress_averaged_over_directions_N_per_m": 0.1, "outer_atoms_move_out_from_slab_middle_A": {"Se": 0.16, "Cd": -0.49, "Mg": -0.44}}, "structure": {"cell": {"a": 7.327, "b": 12.691, "c": 7.33, "beta": 109.48}, "sites": [["Mg", "4a", 0, 0.0828, 0], ["Mg", "4a", 0.0017, 0.2488, 0.5], ["Cd", "4a", 0.0019, 0.415, 0.001], ["Se", "4a", 0.3707, 0.0874, 0.1184], ["Se", "4a", 0.373, 0.2552, 0.6287], ["Se", "4a", 0.385, 0.4168, 0.129]], "relaxed_in": "r²SCAN+rVV10", "starting_structure": "a calculated one from the Alexandria database", "slab": {"atoms": 36, "thickness_A": 19.0, "surface_cell": {"a": 7.33, "b": 7.33, "gamma": 70.5}}}, "ground_state": {"method": "r²SCAN+rVV10", "program": "dft", "energy_above_hull_meV_per_atom": 17, "magnetic_order": "none"}, "run_times": {"this_property": ["The learned potential PET-OMat, first guess at the structure, which DFT may not use (12 atoms): 8 s on 4 vCPUs (Intel Xeon).", "The learned potential PET-OMat, screening and relaxations of candidate slabs, 3 runs (at most 128 atoms): from 47 s (1 face) to 6.9 min (15 faces) on 16 vCPUs, summing to 8.6 min.", "r²SCAN+rVV10 relaxation in a fixed cell (24 atoms, 9 k-points, cell with vacuum, 4 steps): 52 s on 4 vCPUs (Intel Xeon 6975P-C).", "r²SCAN+rVV10 relaxation in a fixed cell, 5 runs (cell with vacuum): from 41 s (36 atoms, 9 k-points, 5 steps) to 2.1 min (96 atoms, 3 k-points, 4 steps) on 16 vCPUs (AMD EPYC), summing to 6.7 min.", "r²SCAN+rVV10 single point, 5 runs: from 14 s (12 atoms, 36 k-points) to 38 s (24 atoms, 9 k-points, cell with vacuum) on 4 vCPUs, summing to 2.2 min.", "r²SCAN+rVV10 single point, 9 runs (cell with vacuum): from 22 s (60 atoms, 2 k-points) to 86 s (96 atoms, 4 k-points) on 16 vCPUs (AMD EPYC), summing to 8.1 min.", "r²SCAN+rVV10 single point with band energies, 3 runs (cell with vacuum): from 56 s (36 atoms, 9 k-points, bands at 20 k-points) to 3.9 min (96 atoms, 4 k-points, bands at 12 k-points) on 16 vCPUs (AMD EPYC), summing to 8.4 min.", "r²SCAN+rVV10 single point with band energies, 2 runs (12 atoms, bands at 1 k-point): 16 s (3×3×3 k-mesh) and 20 s (36 k-points) on 4 vCPUs (AMD EPYC).", "HSE06 single point with band energies (12 atoms, 36 k-points, bands at 1 k-point): 47 s on 16 vCPUs (AMD EPYC).", "HSE06 single point (24 atoms, 4 k-points, cell with vacuum): 5.5 min on 16 vCPUs (AMD EPYC).", "HSE06 single point, 2 runs (60 atoms, 2 k-points, cell with vacuum): 2.4 to 2.5 min each on 16 vCPUs (AMD EPYC).", "Together these used 12 vCPU-hours.", "These runs were for 3 cuts of its faces together."]}}